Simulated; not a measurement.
{"formula": "Ba2AgAs", "space_group": "R-3m", "property": "refractive index and optical absorption", "method": {"name": "r²SCAN+rVV10 by independent particles, moved to HSE06's gap, without excitons, local fields, phonons or spin–orbit coupling", "program": "dft", "known_error": "In our tests on 54 crystals with direct gaps over 1.2 eV, it missed the refractive index measured below the gap by 3% on average, while Abbe numbers were about a quarter too high, and absorption near the edge was often only half the measured."}, "notes": ["The onsets share the error of HSE06's gap. In our tests on 80 compounds of Cu or Ag, HSE06 missed the measured gap by 0.35 eV on average, and was usually too narrow.", "Coordinates of k are in the reciprocal axes of the conventional cell."], "caution": "The crystal's structure or ground state is in some doubt; see the notes after the results.", "values": {"refractive_index_at_long_wavelengths": 3.09, "electronic_permittivity": 9.53, "refractive_index_at_589_nm": 4.14, "refractive_index_at_589_nm_by_polarisation": {"across c": 4.12, "along c": 4.19}, "birefringence_at_long_wavelengths": 0.083, "birefringence_at_589_nm": 0.07, "abbe_number": null, "onset_of_direct_absorption_at_1_per_μm_eV": 1.21, "onset_above_band_gap_eV": 0.13, "onset_of_direct_absorption_at_10_per_μm_eV": 1.76, "direct_absorption_at_589_nm_per_μm": 29, "efficiency_of_an_ideal_solar_cell_0.5_μm_thick_by_direct_absorption_percent": 28.6}, "structure": {"cell": {"a": 4.793, "c": 23.516}, "sites": [["Ba", "6c", 0, 0, 0.2391], ["Ag", "3a", 0, 0, 0], ["As", "3b", 0, 0, 0.5]], "relaxed_in": "r²SCAN+rVV10", "starting_structure": "a calculated one from the Alexandria database"}, "ground_state": {"method": "r²SCAN+rVV10", "program": "dft", "energy_above_hull_meV_per_atom": 148, "magnetic_order": "none"}, "notes_on_the_results": {"notes": ["Every transition is moved up by 0.30 eV, which makes the least direct gap 1.18 eV, as in HSE06. The band gap in HSE06 is 1.09 eV, and without phonons nothing is absorbed between the two.", "The transition across r²SCAN+rVV10's least direct gap, at the zone-boundary point k = (0.5, 0, 0.5), is weak: its Kane energy 2|p|²/m is 0.81 eV, as a mean over polarisations (1.0 across c and 0.40 along c). That is summed over the 2 transitions within about 0.03 eV of the lowest. The first transition at that point whose mean Kane energy is 1 eV or more lies 0.55 eV higher.", "The polarisations' onsets lie close together: their spread, from where one reaches 1 per μm to where all do, is 0.04 eV.", "Up to 8 eV, the mean ε₂, smoothed by 0.1 eV, has peaks of 17 at 2.5 eV and 6.0 at 6.5 eV.", "Light of 589 nm lies above the direct gap, so the index there is the real part of a complex one, which we haven't tested and which can change fast with the wavelength. The mean index doesn't rise from 656 nm to 486, where it is 4.08 and 3.49, so it has no Abbe number.", "Sunlight (AM1.5G) offers 44.5 mA/cm² above the band gap of 1.09 eV, of which a film 500 nm thick on a mirror, with no reflection at its front, absorbs 39.3 by direct transitions. With only the radiative loss of a perfect absorber with that gap, a film's efficiency would be 28.6%.", "The remaining notes are on the crystal's structure and ground state.", "Another structure of this formula, one built by analogy with a form of Ba₂AuAs, in space group Fm-3m, lies 70 meV per atom below the crystal.", "At its size, the gap in r²SCAN+rVV10 is typically 20 to 40% too narrow, by our tests, and can be under half the real one."]}, "run_times": {"this_property": ["HSE06 single point with band energies (4 atoms, 108 k-points, bands at 3 k-points): 17 s on 16 vCPUs (AMD EPYC).", "r²SCAN+rVV10 single point with independent-particle optics (4 atoms, 242 k-points, 121-point k-mesh for the optics, 64 bands, k·p interpolation between the k-points): 23 s on 4 vCPUs (AMD EPYC).", "r²SCAN+rVV10 single point with independent-particle optics (4 atoms, 242 k-points, 1 k-point for the optics, 18 empty bands): 17 s on 4 vCPUs (AMD EPYC).", "Together these used 7.2 vCPU-minutes."]}}